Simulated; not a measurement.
{"formula": "Bi2Mo3O12", "space_group": "P2_1/c", "property": "the gap in a hybrid made for molecules, with unscreened exchange at long range", "method": {"name": "a long-range corrected hybrid, starting from the crystal as relaxed in r²SCAN", "program": "dft", "settings": {"hybrid": "LC-wPBE"}, "run_in": "LC-ωPBE", "as_run": ["The DFT code calculated the crystal as relaxed in r²SCAN, with no atom moved, in LC-ωPBE, which has no exact exchange at short range and 100% at long range, on PBE."], "in_general": "CAM-B3LYP (Yanai et al., 2004) and LC-ωPBE (Vydrov and Scuseria, 2006) lack a crystal's screening. Spin–orbit coupling and zero-point motion are left out. Allowing for those, in our tests CAM-B3LYP's gaps were 1 to 3 eV too wide in semiconductors and main-group oxides, and LC-ωPBE's 4 to 5, reaching 5 and 7 with partly filled d shells. CAM-B3LYP was within about 1 eV in alkali halides and alkaline-earth fluorides. The DFT code gives the levels and the moments. Our own scripts find the band edges, taking levels between the k-mesh's points from a like hybrid of shorter range.", "caveats": ["Spin–orbit coupling, which is left out, may narrow this gap. In our tests on 266 insulators with bismuth, pooled over methods from PBE and r²SCAN to hybrids and G₀W₀, it took 0.45 eV off the gap in the median, and up to 1.7."]}, "notes": ["The DFT code calculated the crystal as relaxed in r²SCAN, with no atom moved, in LC-ωPBE, which has no exact exchange at short range and 100% at long range, on PBE."], "structure": {"cell": {"a": 7.709, "b": 11.463, "c": 11.951, "beta": 114.61}, "sites": [["Bi", "4e", 0.09, 0.1294, 0.4181], ["Bi", "4e", 0.2634, 0.6329, 0.7562], ["Mo", "4e", 0.0435, 0.6139, 0.4191], ["Mo", "4e", 0.2601, 0.1321, 0.8006], ["Mo", "4e", 0.4241, 0.6501, 0.1073], ["O", "4e", 0.0444, 0.2087, 0.8007], ["O", "4e", 0.0606, 0.0542, 0.2394], ["O", "4e", 0.1276, 0.2108, 0.0783], ["O", "4e", 0.1345, 0.5493, 0.5777], ["O", "4e", 0.1564, 0.0584, 0.6603], ["O", "4e", 0.2219, 0.6962, 0.1489], ["O", "4e", 0.2319, 0.7043, 0.4328], ["O", "4e", 0.2962, 0.5606, 0.9791], ["O", "4e", 0.3035, 0.0289, 0.9111], ["O", "4e", 0.3754, 0.2069, 0.4284], ["O", "4e", 0.4568, 0.0503, 0.2799], ["O", "4e", 0.4881, 0.185, 0.7973]], "relaxed_in": "r²SCAN", "starting_structure": "a calculated one from the Materials Project"}, "values": {"band_gap_by_LC-ωPBE_in_eV": 8.67}, "notes_on_the_results": {"notes": ["Band gap (LC-ωPBE): 8.67 eV, indirect, from a point near k = (0.17, 0, 0.33) to a point near k = (0.03, 0, 0.11). At their nearest, the two edges' k-points lie 0.21 Å⁻¹ apart. The least direct gap is 8.71 eV, at a point near k = (0.12, 0.06, 0.3). Spin–orbit coupling, which is left out, may narrow this gap. In our tests on 266 insulators with bismuth, pooled over methods from PBE and r²SCAN to hybrids and G₀W₀, it took 0.45 eV off the gap in the median, and up to 1.7. r²SCAN's own gap is 2.90 eV, and its least direct gap is 2.94 eV. Here k is in the reciprocal axes of the conventional cell."]}, "run_times": {"this_calculation": ["LC-ωPBE single point (68 atoms, 6 k-points): 5.8 min on 32 vCPUs (AMD EPYC).", "The DFT code, double-range-separated hybrid single point with band energies (68 atoms, 6 k-points, bands at 9 k-points): 6.8 min on 32 vCPUs (AMD EPYC).", "Together these used 6.7 vCPU-hours."]}}